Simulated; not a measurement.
{"formula": "SrHg3", "space_group": "P6_3/mmc", "property": "orbital make-up of the electronic states", "method": {"name": "r²SCAN, with Löwdin's projections of the states", "program": "our DFT code", "known_error": "In our tests on 61 crystals, our DFT code and VASP agreed within 0.05 eV on a centre and 1 point on a share nine times in ten, but another choice of orbitals often changes a share by 10 to 60% of itself, and typically moves a centre by 0.1 eV, or by 0.3 for an early metal's d and 0.7 for a metal's p."}, "notes": ["Our DFT code projects the states on free atoms' orbitals, made orthogonal by Löwdin's method, and our own script averages over energy, so counts and shares are approximate.", "A shell's centre is the mean energy of the middle 80% of its filled states, over all its element's atoms, and its marks are the means around their 10% and 90% points. Its count includes its share of the bonds, so a formally empty shell has one too.", "Energies are from the Fermi level, and states are counted down to −17 eV. A shell may have gaps between its marks, so its centre is a mean and needn't be a level. Weight in a distant band can pull a mark far out, and the centre too.", "Densities of states are of both spins, and are converged to about 5%, except beside narrow peaks and in dips. Those at the Fermi level are averaged over about 0.1 eV, so beside a steep edge they take in its tail.", "The empty d shell of Sr is projected on for the shares, and not for the counts.", "The d shell of Sr is wide enough to take in part of the neighbours' states, so its weight at the Fermi level can be too high.", "These states are calculated without spin–orbit coupling, which would split Hg 5d."], "caution": "Some of these results are doubtful; see the notes after them.", "structure": {"cell": {"a": 7.013, "c": 5.124}, "sites": [["Sr", "2c", "1/3", "2/3", 0.25], ["Hg", "6h", 0.8453, 0.6906, 0.25]], "relaxed_in": "r²SCAN", "starting_structure": "a calculated one from the Materials Project"}, "values": {"filled_shells": {"Hg 5d": {"electrons_per_atom": 10.0, "centre_eV": -7.6, "lower_mark_eV": -8.3, "upper_mark_eV": -7.0}}, "states_at_the_fermi_level_per_eV_per_atom": 0.51, "mean_states_per_eV_per_atom_in_ranges_from_the_fermi_level": {"−1.5 to 0 eV": 0.33, "−0.3 to 0 eV": 0.48, "0 to 0.3 eV": 0.51, "0 to 1.5 eV": 0.51}, "shares_at_the_fermi_level_percent": {"Sr 4d": 39, "Hg 5d": 2, "the rest": 59}, "states_at_the_fermi_level_per_eV_per_atom_of_its_element": {"Sr 4d": 0.79, "Hg 5d": 0.01}}, "ground_state": {"method": "r²SCAN", "program": "our DFT code", "energy_above_hull_meV_per_atom": 0, "magnetic_order": "none"}, "notes_on_the_results": {"notes": ["Within 1.5 eV of the Fermi level the density of states, per eV and atom and averaged over about 0.1 eV, is highest (0.58) at +0.50 eV. Within 1.5 eV of the Fermi level it is lowest (0.12) at the lower end of that range.", "The rest of the states lies in shells that aren't named, such as most elements' outer s, or in no orbital, as between the atoms. At the Fermi level it is so large that the named shells are a poor description. Most metals' empty p shells aren't projected on, so their neighbours' counts and shares take in part of that weight."]}, "run_times": {"this_property": ["Our DFT code, r²SCAN single point with density of states, 2 runs (8 atoms, 252 k-points, 1,573-point k-mesh for the density of states): 42 s each on 4 vCPUs (AMD EPYC).", "Of these, the runs added for the analysis of the shells (methods run: r²SCAN) used 2.8 vCPU-minutes.", "Of these, the runs added for the analysis of the Fermi level (methods run: r²SCAN) used 2.8 vCPU-minutes.", "A calculation may also rest on runs that weren't added for it."]}}